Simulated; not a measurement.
{"formula": "InVCl2F", "space_group": "P4/mmm", "property": "altermagnetism and spin splitting", "method": {"name": "r²SCAN+U (U = 1 eV on V)", "program": "dft", "known_error": "Its classing of a given order agreed with a second analysis for all 137 antiferromagnets in our tests, so it is as sure as the calculated order and structure."}, "notes": ["The remaining notes are on the crystal's structure and ground state.", "In our tests on five chlorides and bromides, the gap in r²SCAN with a U was up to 1.5 eV too narrow. We have tested no fluoride, whose gap may be several eV too narrow.", "r²SCAN+U can choose the wrong magnetic order, or give one to a crystal that really has none."], "values": {"is_altermagnet": false, "largest_spin_moment_within_a_sphere_μB": 2.2}, "structure": {"cell": {"a": 5.083, "c": 4.082}, "sites": [["In", "1a", 0, 0, 0], ["V", "1d", 0.5, 0.5, 0.5], ["Cl", "2e", 0, 0.5, 0.5], ["F", "1c", 0.5, 0.5, 0]], "relaxed_in": "r²SCAN+U (U = 1 eV on V)", "starting_structure": "a calculated one from the Alexandria database"}, "ground_state": {"method": "r²SCAN+U", "program": "dft", "energy_above_hull_meV_per_atom": 66, "magnetic_order": "antiferromagnetic"}, "notes_on_the_results": {"notes": ["In the calculated order, spins are opposed in all of the V–V pairs at 4.08 Å and in all at 5.08 Å. The real crystal's pattern can be another.", "It isn't an altermagnet, since a translation takes one spin's atoms to the other's, which makes the two spins' bands the same at every k-point. None of the orders that were searched is one."]}}